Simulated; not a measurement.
{"formula": "Ca3NiSb3", "space_group": "C2/m", "property": "electric field gradients and quadrupole couplings", "method": {"name": "r²SCAN+rVV10", "program": "our DFT code", "known_error": "In our tests on 74 crystals, 83 quadrupole couplings of various elements lay typically 10% from the measured ones, and within 25% four times in five, though small ones can be far off."}, "notes": ["The gradients are for atoms at rest. Vzz is the tensor's principal value of largest size. A coupling is the size of eQVzz/h, for the isotope's tabulated quadrupole moment Q (Stone, IAEA, INDC(NDS)-0833, 2021). A site's number counts its element's sites in the structure's order.", "Spin–orbit coupling is left out, which can move the gradients at and beside Sb. In our tests it moved some heavy elements' by next to nothing, and Bi's in Bi₂Se₃ by over half.", "The gradient at Ni is less sure than the known error says. In our repeats of gradients over 0.3 × 10²¹ V/m² that passed our other checks, our DFT code's and VASP's sizes differed by over a quarter at 17 of 48 sites of Ni and 12 of 44 of Ir, against 4% of all others."], "caution": "Some of these results are doubtful; see the notes after them.", "values": {"sites": {"Ca1": {"Vzz_1e21_V_per_m2": 1.24, "asymmetry": 0.61, "isotope": "43Ca", "quadrupole_coupling_size_MHz": 1.23, "highest_NQR_line_MHz": 0.253}, "Ca2": {"Vzz_1e21_V_per_m2": -0.76, "asymmetry": 0.44, "isotope": "43Ca", "quadrupole_coupling_size_MHz": 0.749, "highest_NQR_line_MHz": 0.157}, "Ca3": {"Vzz_1e21_V_per_m2": -1.23, "asymmetry": 0.8, "isotope": "43Ca", "quadrupole_coupling_size_MHz": 1.21, "highest_NQR_line_MHz": 0.241}, "Ni": {"Vzz_1e21_V_per_m2": 1.45, "asymmetry": 0.11, "isotope": "61Ni", "quadrupole_coupling_size_MHz": 5.67, "highest_NQR_line_MHz": 2.84}, "Sb1": {"Vzz_1e21_V_per_m2": 38.9, "asymmetry": 0.01, "Vzz_axis": "towards a neighbouring Sb", "isotope": "121Sb", "quadrupole_coupling_size_MHz": 510, "highest_NQR_line_MHz": 153}, "Sb2": {"Vzz_1e21_V_per_m2": 14.5, "asymmetry": 0.14, "Vzz_axis": "at 70° to its shortest bond (to Ni)", "isotope": "121Sb", "quadrupole_coupling_size_MHz": 191, "highest_NQR_line_MHz": 57.0}, "Sb3": {"Vzz_1e21_V_per_m2": 30.0, "asymmetry": 0.34, "Vzz_axis": "at 69° to its shortest bond (to Ni)", "isotope": "121Sb", "quadrupole_coupling_size_MHz": 394, "highest_NQR_line_MHz": 116}}}, "structure": {"cell": {"a": 11.494, "b": 4.409, "c": 14.865, "beta": 106.66}, "sites": [["Ca", "4i", 0.038, 0, 0.393], ["Ca", "4i", 0.0664, 0, 0.9126], ["Ca", "4i", 0.2595, 0, 0.2329], ["Ni", "4i", 0.2665, 0, 0.6013], ["Sb", "4i", 0.3398, 0, 0.9212], ["Sb", "4i", 0.3414, 0, 0.4506], ["Sb", "4i", 0.4443, 0, 0.7521]], "relaxed_in": "r²SCAN+rVV10", "starting_structure": "a calculated one from the Alexandria database"}, "ground_state": {"method": "r²SCAN+rVV10", "program": "our DFT code", "energy_above_hull_meV_per_atom": 83, "magnetic_order": "none"}, "notes_on_the_results": {"notes": ["By Löwdin's projections, Sb1's p orbital along the axis of Vzz holds 1.03 electrons, and the two across it 1.44 each on average; Sb2's p orbital along the axis of Vzz holds 1.20 electrons, and the two across it 1.34 each on average; Sb3's p orbital along the axis of Vzz holds 1.10 electrons, and the two across it 1.42 each on average. These counts move charge from anions to cations, so they compare only between sites with like neighbours, and to about 0.03 electron. In our tests such counts followed large changes of a gradient, but not always those of about 10%.", "At Ca1, Ca2, Ca3 and Ni, a coarser mesh of k-points may change the gradient by up to a quarter, or by 0.04 × 10²¹ V/m² where it is small.", "Where the asymmetry is near 1, Vzz's sign and axis say little."]}, "run_times": {"this_property": ["Our DFT code, r²SCAN+rVV10 single point with electric field gradients, 2 runs (14 atoms): 19 s (288 k-points) and 55 s (540 k-points) on 16 vCPUs.", "Our DFT code, r²SCAN+rVV10 single point (14 atoms, 288 k-points): 51 s on 16 vCPUs (Intel Xeon).", "Together these used 33 vCPU-minutes."]}}